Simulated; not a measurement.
{"material": "amorphous Sb₃₄Ge₂₇Se₃₉", "family": "selector and phase-change alloys", "design": {"base": "Se", "second": "Ge", "second_percent": 27, "third": "Sb", "third_percent": 34, "fourth": null, "fourth_percent": 0}, "nominal_atomic_percent": {"Ge": 27.0, "Sb": 34.0, "Se": 39.0}, "method": "One cell of this glass, which learned potentials quenched from the melt and DFT then relaxed. One cell's values scatter about the glass's. The melts were cooled under a load, which was chosen to bring six trial glasses near their measured densities. So fast a quench leaves more disorder than a real glass has, and the composition may really crystallise or unmix. VASP then calculated the cells in r²SCAN+rVV10 at one k-point, without spin. A cell counts as relaxed if no force is over 0.15 eV/Å. A learned potential proposes how the ions follow a strain or a field, and directions in which it slides are pinned. That can leave one cell's modulus a fifth too high. The moduli are Voigt's averages, an upper bound. Neighbours are counted within 0.4 Å of the sum of their covalent radii but not across four-membered rings, and their means are over the atoms. The mean bond length averages each kind of bond's median. The formation energy is from the elements' crystals and molecules, whose runs had their own cutoff and k-meshes, with no correction. The electrons' responses are plain r²SCAN's. The spectrum is of independent electrons on a finer mesh, with the empty bands raised by HSE06's shift. Tauc's line is fitted where α is 100,000 to 400,000 per cm. The index is at 1550 nm, from that spectrum alone. The index leaves out the defects' absorption, below the Tauc gap or under 0.25 eV in r²SCAN. A nearly gapless cell's index can be a fifth from the others'.", "check_against_measurements": {"summary": "Against measurements on chalcogenide films and glasses, this method's mean error, and its root-mean-square error in a change, were: density 3% low and 4% (32 cases, and 1 with no value); Young's modulus 14% low and 20% (32 cases); index 7% high and 11% (18 cases); dielectric constant κ 4% high and 24% (8 cases, and 2 with no value); Tauc gap 22% low and 29% (27 cases). Over amorphous materials of all sorts, they were 1% high and 2% for 50 bond lengths, and 1% high and 13% for 53 coordination numbers. Between like materials the Tauc gap did no better than predicting no change. There were too few cases to judge dielectric constant κ. No formation energy or thermal conductivity was compared.", "properties": {"density": {"bar": "met", "least_change_taken_as_resolved": "10%"}, "Young's modulus": {"bar": "missed, with an error in a change of 20%, against a bar of 13% and 44% for predicting no change", "least_change_taken_as_resolved": "22%"}, "refractive index": {"bar": "missed, with an error in a change of 11%, against a bar of 3.5% and 22% for predicting no change", "least_change_taken_as_resolved": "13%"}, "mean bond length": {"bar": "missed, with an error in a change of 2.7% among films, against a bar of 2% and 22% for predicting no change", "least_change_taken_as_resolved": "4%"}, "mean coordination number": {"bar": "missed, with an error in a change of 13% (15% among films), against a bar of 10% and 69% for predicting no change", "least_change_taken_as_resolved": "17%"}}, "failed": {"Tauc gap, between like materials": "an error in a change of 29%, against a bar of 9% and 24% for predicting no change"}}, "atoms_in_the_cell": {"Ge": 27, "Sb": 34, "Se": 39}, "density_g_per_cm3": 5.217, "youngs_modulus_gpa": 32.355, "mean_coordination": 3.02, "mean_bond_length_angstrom": 2.617, "formation_energy_ev_per_atom": -0.057, "bulk_modulus_gpa": 22.4, "shear_modulus_gpa": 12.847, "failures": [], "structure_from_the_learned_potential": {"cubic_cell_side_angstrom": 14.202, "positions_angstrom": {"Ge": [[12.664, 5.714, 10.342], [2.673, 13.451, 4.974], [3.762, 9.373, 12.308], [10.171, 5.126, 3.534], [7.832, 5.582, 0.71], [11.019, 7.465, 9.996], [1.322, 2.096, 4.105], [6.136, 12.739, 3.7], [9.149, 13.62, 7.657], [12.335, 13.875, 11.333], [11.71, 3.441, 10.957], [2.629, 1.419, 12.383], [5.707, 6.642, 7.792], [13.665, 8.512, 12.79], [12.822, 0.259, 5.378], [3.479, 10.281, 1.829], [4.74, 6.327, 13.505], [13.436, 9.795, 4.217], [13.476, 5.496, 5.451], [0.345, 10.589, 11.676], [5.815, 4.506, 6.555], [5.585, 8.231, 11.052], [9.897, 0.174, 11.244], [9.393, 5.397, 7.136], [3.209, 9.394, 4.152], [13.747, 5.548, 8.082], [11.299, 8.415, 12.224]], "Sb": [[2.326, 6.91, 9.528], [11.895, 3.384, 4.577], [8.683, 6.318, 9.588], [9.45, 2.454, 9.904], [9.465, 11.55, 4.718], [7.504, 10.651, 13.219], [9.975, 7.149, 0.248], [0.44, 8.105, 7.673], [5.94, 0.92, 7.796], [13.509, 8.913, 1.365], [1.812, 0.645, 8.176], [4.613, 12.531, 10.632], [11.958, 7.79, 5.529], [9.153, 0.288, 5.006], [12.773, 11.679, 9.915], [12.896, 13.388, 13.87], [5.291, 2.699, 13.981], [9.225, 2.011, 0.299], [5.814, 8.909, 4.616], [9.573, 8.971, 2.361], [4.697, 11.586, 13.388], [12.033, 9.108, 8.124], [2.488, 5.421, 5.089], [6.288, 0.693, 10.705], [9.197, 7.127, 5.025], [13.658, 1.731, 10.289], [1.272, 10.527, 6.017], [13.172, 1.756, 0.911], [1.36, 12.351, 13.47], [14.077, 12.794, 7.442], [6.874, 9.718, 1.728], [11.598, 3.927, 7.314], [7.648, 8.458, 7.874], [11.357, 10.939, 1.064]], "Se": [[9.031, 13.839, 13.383], [11.664, 5.897, 1.786], [6.355, 11.281, 5.595], [3.612, 4.479, 0.462], [7.706, 12.317, 2.032], [8.379, 12.945, 9.953], [7.305, 4.448, 12.932], [10.949, 0.946, 8.285], [4.459, 3.029, 7.88], [10.196, 11.524, 7.244], [12.054, 11.839, 3.881], [1.227, 4.124, 3.001], [4.409, 2.71, 11.44], [2.237, 13.734, 10.908], [0.23, 6.393, 11.866], [1.577, 4.489, 8.687], [2.332, 9.985, 10.449], [6.02, 6.938, 1.424], [3.916, 12.67, 2.848], [0.659, 2.716, 12.386], [1.012, 10.982, 1.575], [8.257, 4.068, 2.523], [6.014, 9.839, 9.316], [2.084, 7.375, 3.455], [7.629, 8.223, 12.262], [5.024, 4.923, 4.373], [5.339, 6.023, 10.108], [10.868, 1.194, 2.143], [6.677, 0.739, 4.401], [0.258, 2.127, 6.294], [3.614, 7.55, 7.159], [3.25, 0.763, 0.288], [7.986, 3.518, 6.469], [2.77, 7.956, 13.891], [3.533, 1.499, 4.445], [10.736, 10.66, 12.524], [3.94, 13.326, 7.331], [0.112, 0.221, 3.24], [11.393, 3.239, 13.386]]}}, "structure_relaxed_by_dft": {"cubic_cell_side_angstrom": 14.297, "positions_angstrom": {"Ge": [[12.706, 6.027, 10.204], [2.229, 12.851, 4.478], [3.804, 9.61, 12.286], [10.135, 5.012, 3.646], [7.702, 5.492, 1.122], [11.114, 7.919, 9.948], [1.217, 1.814, 4.559], [5.992, 12.733, 3.744], [8.769, 13.927, 7.599], [12.523, 14.139, 11.382], [11.908, 3.657, 10.746], [2.652, 1.444, 12.348], [5.622, 6.676, 7.89], [13.585, 8.73, 12.603], [12.882, 13.898, 5.74], [3.469, 10.028, 1.442], [4.776, 6.436, 13.647], [13.494, 9.759, 4.059], [13.484, 5.427, 5.454], [0.329, 10.767, 11.595], [5.782, 4.466, 6.832], [5.623, 8.461, 11.04], [10.073, 0.335, 11.602], [9.419, 5.58, 7.173], [3.195, 9.054, 3.818], [13.89, 5.776, 8.025], [11.14, 8.59, 12.316]], "Sb": [[2.283, 7.096, 9.575], [11.918, 3.295, 4.637], [8.849, 6.604, 9.598], [9.512, 2.538, 10.171], [9.373, 11.379, 5.137], [7.533, 10.964, 13.2], [9.864, 6.721, 0.055], [0.351, 8.314, 7.761], [6.274, 1.038, 8.179], [13.576, 8.902, 1.028], [2.223, 0.656, 7.907], [4.753, 12.686, 10.681], [12.058, 7.819, 5.498], [9.222, 14.283, 4.899], [12.938, 11.977, 9.859], [13.137, 13.765, 13.946], [5.023, 2.888, 0.065], [10.059, 2.697, 0.477], [5.836, 8.797, 4.35], [9.642, 8.842, 1.972], [4.776, 11.786, 13.482], [12.024, 9.475, 7.92], [2.546, 5.188, 5.081], [6.622, 0.536, 11.129], [9.322, 7.204, 4.941], [13.738, 1.822, 10.032], [1.528, 10.316, 5.715], [14.013, 2.178, 0.201], [1.347, 12.416, 13.464], [0.359, 12.641, 7.548], [6.882, 9.709, 1.615], [11.632, 4.085, 7.343], [7.574, 8.505, 7.807], [11.404, 10.932, 0.916]], "Se": [[9.353, 0.321, 13.877], [11.524, 5.634, 1.784], [6.097, 11.146, 5.527], [3.228, 4.716, 0.181], [7.598, 12.262, 2.103], [8.611, 12.962, 10.685], [7.084, 4.375, 13.396], [10.658, 1.109, 8.304], [4.393, 3.083, 8.189], [9.587, 11.594, 7.718], [12.049, 11.755, 4.543], [1.721, 3.522, 3.08], [4.6, 2.631, 11.743], [2.357, 13.863, 10.92], [0.15, 6.585, 11.833], [1.597, 4.688, 8.719], [2.379, 10.206, 10.405], [5.79, 6.845, 1.66], [3.857, 12.741, 2.622], [0.832, 2.953, 11.99], [1.006, 10.903, 1.386], [8.173, 3.838, 2.874], [6.029, 10.015, 9.264], [2.143, 6.974, 3.217], [7.651, 8.511, 12.29], [5.094, 4.752, 4.579], [5.321, 6.2, 10.252], [11.794, 1.633, 2.023], [6.639, 0.53, 4.604], [0.209, 2.306, 6.597], [3.56, 7.611, 7.174], [2.685, 0.982, 0.312], [8.009, 3.612, 6.775], [2.792, 8.168, 13.917], [3.211, 0.7, 5.39], [10.983, 11.014, 12.631], [4.574, 13.374, 7.818], [0.147, 14.124, 3.623], [12.075, 3.697, 13.193]]}}, "run_times": ["melt and quench on a learned NEP in LAMMPS, and an anneal on PET-MAD-S 1.6, 6 runs (100 atoms): 774 to 1,501 s each on 4 vCPUs (AMD EPYC, Intel Xeon).", "r²SCAN+rVV10 relaxation in VASP, 6 runs (100 atoms): 296 to 2,116 s each on 16 vCPUs (AMD EPYC, Intel Xeon).", "r²SCAN response to a field in VASP, 3 runs (100 atoms): 2,936 to 6,185 s each on 16 vCPUs (AMD EPYC, Intel Xeon).", "r²SCAN+rVV10 force constants in VASP, 3 runs (100 atoms): 615 to 986 s each on 16 vCPUs (AMD EPYC).", "r²SCAN+rVV10 elastic constants in VASP, 6 runs (100 atoms): 700 to 1,381 s each on 16 vCPUs (AMD EPYC, Intel Xeon).", "HSE06 levels in VASP, 4 runs (100 atoms): 153 to 252 s each on 16 vCPUs (AMD EPYC, Intel Xeon).", "r²SCAN optical spectrum in VASP, 4 runs (100 atoms): 426 to 790 s each on 16 vCPUs (AMD EPYC, Intel Xeon).", "r²SCAN response to a field in VASP, with no result: 7,876 s on 16 vCPUs (AMD EPYC)."]}